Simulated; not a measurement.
{"formula": "ZrV2O7", "space_group": "Pa-3", "property": "Bader charges", "method": {"name": "r²SCAN, with Bader's analysis of the density", "program": "our DFT code", "known_error": "In our tests on over 100 crystals, our DFT code's and VASP's mean charges of an element differed by 0.01 e in the median, and by about 0.3 e at most, in perchlorates, where our DFT code's match a calculation with all the electrons."}, "notes": ["A Bader charge is not an oxidation state: in a salt it's usually smaller, and in an alloy it also counts how the atoms share the space.", "Our own script averages the atoms' charges, and gives any maximum of the density on a bond between two like atoms of a non-metal or metalloid to those atoms.", "The remaining notes are on the crystal's structure and ground state.", "In our tests on thirteen oxides of pentavalent V, the gap in r²SCAN was from 13% narrower than the measured one to 30% wider, and more often wider."], "values": {"mean_charges_e": {"Zr": 2.78, "V": 2.33, "O": -1.06}, "mean_basin_volumes_Å3": {"Zr": 10.2, "V": 7.8, "O": 18.8}}, "structure": {"cell": {"a": 8.914}, "sites": [["Zr", "4a", 0, 0, 0], ["V", "8c", 0.3858, 0.3858, 0.3858], ["O", "4b", 0.5, 0.5, 0.5], ["O", "24d", 0.0635, 0.7051, 0.4082]], "relaxed_in": "r²SCAN", "starting_structure": "a calculated one from the Materials Project"}, "ground_state": {"method": "r²SCAN", "program": "our DFT code", "energy_above_hull_meV_per_atom": 0, "magnetic_order": "none"}, "notes_on_the_results": {"notes": ["The basins leave out 11% of the cell, where the density is under 0.001 electrons per bohr³."]}, "run_times": {"this_property": ["Our DFT code, r²SCAN single point with Bader charges (40 atoms, 54 k-points): 11 s on 16 vCPUs (AMD EPYC)."]}}